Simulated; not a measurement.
{"formula": "Rb2CeScSe4", "space_group": "P2/m", "property": "effective masses", "method": {"name": "r²SCAN+rVV10 without spin–orbit coupling or phonons, as the bare bands' conductivity masses, averaged over each edge's carriers at 300 K", "program": "The DFT code and BoltzTraP2 26.3.1", "known_error": "We have no test on magnets or on bands as narrow as its holes', whose masses depend strongly on the functional, and whose real carriers often hop as small polarons."}, "notes": ["A carrier's mass is the harmonic mean over directions.", "The distance to the next band is the least at one k-point, among the states within 0.1 eV of the edge.", "A density-of-states mass is that of one band with both spins which would hold as many carriers.", "The moments are held in their order, which a real crystal may have lost at 300 K. Another order, even of nearly the same energy, can halve or double a heavy mass.", "Values are capped at 50 mₑ. A heavier mass is only rough, and the interpolation's noise can make it far too light.", "Coordinates of k are in the reciprocal axes of the conventional cell.", "The remaining notes are on the crystal's structure and ground state.", "r²SCAN leaves the 4f electron of trivalent Ce at the Fermi level, which can make an insulator a metal. A partly filled 4f shell has several states in r²SCAN, and a calculation can end in one that is up to 0.1 eV per atom above the lowest.", "Beside the open 4f shell of trivalent Ce, Eu or Yb, the gap in r²SCAN+rVV10 usually opens at the 4f levels, and was 4 to 8 times too narrow in our tests on five oxides.", "r²SCAN+rVV10 can choose the wrong magnetic order, or give one to a crystal that really has none."], "caution": "Some of these results are doubtful; see the notes after them.", "structure": {"cell": {"a": 7.282, "b": 4.197, "c": 8.233, "beta": 107}, "sites": [["Rb", "1a", 0, 0, 0], ["Rb", "1e", 0.5, 0.5, 0], ["Ce", "1f", 0, 0.5, 0.5], ["Sc", "1g", 0.5, 0, 0.5], ["Se", "2m", 0.2534, 0, 0.6987], ["Se", "2n", 0.2875, 0.5, 0.3092]], "relaxed_in": "r²SCAN+rVV10", "starting_structure": "a calculated one from the Alexandria database"}, "values": {"electron_mass_mₑ": 0.83, "electron_masses_by_direction_mₑ": {"along b": 0.63, "at 5° from the normal to the bc plane": 0.85, "at 5° from c": 1.2}, "electron_density_of_states_mass_mₑ": 0.88, "effective_density_of_conduction_states_at_300_K_per_cm3": 2.1e+19, "conduction_bottom_at": "zone-boundary point k = (0.5, 0.5, −0.5)", "distance_to_the_next_conduction_band_of_its_spin_eV": 0.07, "distance_to_the_conduction_bottom_of_the_other_spin_eV": 0.05, "hole_mass_mₑ": "over 50", "hole_masses_by_direction_mₑ": {"along b": 19, "at 12° from the normal to the bc plane": "over 50", "at 12° from c": "over 50"}, "hole_density_of_states_mass_mₑ": 14, "effective_density_of_valence_states_at_300_K_per_cm3": 1.4e+21, "valence_top_at": "zone-boundary point k = (0.5, 0.5, −0.5)", "distance_to_the_next_valence_band_of_its_spin_eV": 1.45, "distance_to_the_valence_top_of_the_other_spin_eV": 1.46}, "ground_state": {"method": "r²SCAN+rVV10", "program": "dft", "energy_above_hull_meV_per_atom": 29, "magnetic_order": "ferromagnetic", "kind_of_order_is_decided_in_this_method": false}, "notes_on_the_results": {"notes": ["Holes, whose edge lies at the zone-boundary point k = (0.5, 0.5, −0.5): 19.1 mₑ along b, 1300 at 12° from the normal to the bc plane and 1600 at 12° from c, with a harmonic mean of 56. Their density-of-states mass, that of one band with both spins which would hold as many carriers as all their valleys do, is 14.5 mₑ. At the edge's own wavevector, the next band of its spin lies 1.88 eV lower. Among the states within 0.1 eV of the edge, that vertical distance falls to about 1.45 eV. The other spin's edge lies about 1.46 eV lower.", "HSE06 puts the conduction bottom at Γ, so the electrons' masses may differ from these.", "HSE06 puts the valence top at Γ, so the holes' masses may differ from these.", "The gap of these bands, 0.53 eV, is well under HSE06's, 2.23, so their edges may be other states than the real ones, or have other shapes.", "The conduction band may be cerium's 4f, which r²SCAN misplaces.", "The remaining notes are on the crystal's structure and ground state.", "The magnetic order is undecided, since the lowest states are too close to rank with confidence.", "The gap depends on the order: in r²SCAN+rVV10 and on the same k-points, another state, with opposed spins and no net moment, has a gap that is 0.06 eV wider."]}, "run_times": {"this_property": ["r²SCAN+rVV10 single point with band energies, 6 runs (8 atoms, 168 k-points, spin-polarised): from 46 s (bands at 290 k-points) to 98 s (bands at 260 k-points) on 16 vCPUs, summing to 7.0 min.", "BoltzTraP2, band interpolation and Boltzmann transport (8 atoms, 6 bands, 633 irreducible k-points): 26 s on 4 vCPUs (AMD EPYC).", "Together these used 1.9 vCPU-hours."]}}